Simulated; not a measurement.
{"material": "Mo(110) on Ni₂Si(210) (Co₂Si structure)", "family": "metal films on silicides and a germanide", "design": {"metal": "Mo(110)", "substrate": "Ni2Si(210)"}, "interface": "Mo(110) on Ni₂Si(210) (Co₂Si structure)", "metal_structure": "bcc", "model": "A clean film on a clean face, at 0 K. It is strained to a common cell with at least six of its atoms to a layer, and never to a smaller one or a multiple of that, even where the two lattices match, so it usually meets the face at many different sites. The work of adhesion is the work to part them, or twice the metal's surface energy if that is less. The contact angle follows from it by the Young–Dupré equation.", "method": "r²SCAN+rVV10 with PAW at 450 eV, in the DFT code. The learned potential PET-MAD searched for the face's reconstruction and the film's placing, and DFT relaxed the lowest that it found, with the ceramic's lower half held and the film's outer layers rigid. There is no dipole correction. Each material's crystal and surface energy, and an insulator's band edges, were calculated once beforehand, and aren't among this design's timed runs.", "check_against_measurements": {"summary": "No measurement of wetting was found for these crystals, so the values are unchecked. On insulating oxides and halides, the same method's changes were 0.73 J/m² off, against 0.84 for predicting none.", "properties": {}}, "work_of_adhesion_J_per_m2": 4.56, "work_to_part_J_per_m2": 4.56, "work_to_part_before_sides_relax_J_per_m2": 5.0, "work_to_part_by_PET_MAD_J_per_m2": 3.99, "given_back_as_sides_relax_J_per_m2": {"film": 0.16, "ceramic": 0.28}, "contact_angle_degrees": 69, "metal_surface_energy_J_per_m2": 3.37, "ceramic_surface_energy_mean_of_both_faces_J_per_m2": 2.19, "first_layer_above_highest_ceramic_atom_angstrom": 1.88, "first_layer_to_nearest_ceramic_atom": {"Mo–Si": {"least_angstrom": 2.44, "mean_angstrom": 2.75, "film_atoms": 18, "film_atoms_near_the_least": 12, "near_means_within_angstrom": 0.35}, "Mo–Ni": {"least_angstrom": 2.41, "mean_angstrom": 2.62, "film_atoms": 18, "film_atoms_near_the_least": 15, "near_means_within_angstrom": 0.35}}, "in_the_top_angstrom_of_a_cell_of_the_bare_face": "4 Si and 8 Ni", "area_angstrom2": 124.1, "film_principal_strains": [0.0492, -0.0596], "angle_as_laid_between_film_shortest_in_plane_bond_and_face_shortest_repeat_degrees": 32.4, "k_mesh": [3, 2, 1], "crystals": ["Ni₂Si is indexed in Pnma, with a = 4.908 Å, b = 3.693 Å, c = 6.997 Å, as DFT relaxed it. It started from the Crystallography Open Database's entry 2310985, which PET-MAD relaxed first."], "structure_relaxed_by_PET_MAD": {"cell_angstrom": [[-8.869, 0.0, 0.0], [0.0, -13.993, 0.0], [0.0, 0.0, 28.613]], "elements": ["Si", "Si", "Si", "Si", "Ni", "Ni", "Ni", "Ni", "Ni", "Ni", "Ni", "Ni", "Ni", "Ni", "Ni", "Ni", "Ni", "Ni", "Ni", "Ni", "Si", "Si", "Si", "Si", "Si", "Si", "Si", "Si", "Ni", "Ni", "Ni", "Ni", "Ni", "Ni", "Ni", "Ni", "Ni", "Ni", "Ni", "Ni", "Ni", "Ni", "Ni", "Ni", "Si", "Si", "Si", "Si", "Si", "Si", "Si", "Si", "Ni", "Ni", "Ni", "Ni", "Ni", "Ni", "Ni", "Ni", "Ni", "Ni", "Ni", "Ni", "Ni", "Ni", "Ni", "Ni", "Si", "Si", "Si", "Si", "Si", "Si", "Si", "Si", "Ni", "Ni", "Ni", "Ni", "Ni", "Ni", "Ni", "Ni", "Ni", "Ni", "Ni", "Ni", "Ni", "Ni", "Ni", "Ni", "Si", "Si", "Si", "Si", "Si", "Si", "Si", "Si", "Ni", "Ni", "Ni", "Ni", "Ni", "Ni", "Ni", "Ni", "Ni", "Ni", "Ni", "Ni", "Ni", "Ni", "Ni", "Ni", "Si", "Si", "Si", "Si", "Mo", "Mo", "Mo", "Mo", "Mo", "Mo", "Mo", "Mo", "Mo", "Mo", "Mo", "Mo", "Mo", "Mo", "Mo", "Mo", "Mo", "Mo", "Mo", "Mo", "Mo", "Mo", "Mo", "Mo", "Mo", "Mo", "Mo", "Mo", "Mo", "Mo", "Mo", "Mo", "Mo", "Mo", "Mo", "Mo", "Mo", "Mo", "Mo", "Mo", "Mo", "Mo", "Mo", "Mo", "Mo", "Mo", "Mo", "Mo", "Mo", "Mo", "Mo", "Mo", "Mo", "Mo", "Mo", "Mo", "Mo", "Mo", "Mo", "Mo", "Mo", "Mo", "Mo", "Mo", "Mo", "Mo", "Mo", "Mo", "Mo", "Mo", "Mo", "Mo"], "positions_angstrom": [[-1.596, -2.66, 5.5], [-1.596, -9.656, 5.5], [-6.028, -0.834, 5.505], [-6.028, -7.83, 5.505], [-3.772, -1.402, 5.677], [-3.772, -8.399, 5.677], [-8.207, -2.094, 5.678], [-8.207, -9.091, 5.678], [-5.788, -3.06, 5.796], [-5.788, -10.057, 5.796], [-1.353, -0.432, 5.795], [-1.353, -7.429, 5.795], [-3.391, -3.896, 6.119], [-3.391, -10.893, 6.119], [-7.825, -6.596, 6.119], [-7.825, -13.593, 6.119], [-5.504, -5.605, 6.186], [-5.504, -12.601, 6.186], [-1.068, -4.884, 6.185], [-1.068, -11.881, 6.185], [-3.207, -6.155, 6.126], [-3.207, -13.152, 6.126], [-7.64, -4.338, 6.125], [-7.64, -11.335, 6.125], [-4.586, -2.676, 7.607], [-4.586, -9.673, 7.607], [-0.152, -0.822, 7.606], [-0.152, -7.818, 7.606], [-2.364, -2.039, 7.647], [-2.364, -9.035, 7.647], [-6.799, -1.458, 7.648], [-6.799, -8.455, 7.648], [-0.03, -3.11, 7.784], [-0.03, -10.106, 7.784], [-4.464, -0.388, 7.783], [-4.464, -7.385, 7.783], [-6.468, -3.942, 8.124], [-6.468, -10.939, 8.124], [-2.033, -6.552, 8.124], [-2.033, -13.548, 8.124], [-8.604, -5.551, 8.273], [-8.604, -12.548, 8.273], [-4.169, -4.944, 8.274], [-4.169, -11.94, 8.274], [-6.369, -6.212, 8.234], [-6.369, -13.209, 8.234], [-1.935, -4.281, 8.233], [-1.935, -11.278, 8.233], [-7.666, -2.701, 9.642], [-7.666, -9.698, 9.642], [-3.232, -0.797, 9.642], [-3.232, -7.794, 9.642], [-5.446, -2.051, 9.647], [-5.446, -9.048, 9.647], [-1.012, -1.447, 9.647], [-1.012, -8.444, 9.647], [-3.131, -3.079, 9.795], [-3.131, -10.076, 9.795], [-7.565, -0.419, 9.795], [-7.565, -7.416, 9.795], [-0.686, -3.906, 10.151], [-0.701, -10.923, 10.175], [-5.129, -6.576, 10.161], [-5.114, -13.579, 10.138], [-2.868, -5.526, 10.319], [-2.771, -12.539, 10.292], [-7.258, -4.956, 10.285], [-7.268, -11.954, 10.317], [-0.65, -6.202, 10.234], [-0.568, -13.223, 10.365], [-5.064, -4.264, 10.313], [-5.042, -11.285, 10.261], [-6.298, -0.806, 11.762], [-6.319, -7.795, 11.684], [-1.865, -2.721, 11.734], [-1.893, -9.694, 11.792], [-4.021, -1.492, 11.597], [-4.112, -8.476, 11.773], [-8.476, -2.032, 11.725], [-8.573, -9.084, 11.686], [-6.177, -3.043, 11.997], [-6.216, -10.072, 11.819], [-1.654, -0.473, 12.008], [-1.869, -7.406, 11.781], [-3.824, -3.897, 12.234], [-3.742, -10.929, 12.135], [-8.24, -6.592, 12.088], [-8.164, -13.625, 12.278], [-1.482, -4.963, 12.27], [-1.431, -11.956, 12.372], [-5.981, -5.546, 12.3], [-5.844, -12.516, 12.259], [-3.792, -6.249, 12.378], [-3.578, -13.217, 12.311], [-8.154, -4.268, 12.31], [-8.084, -11.28, 12.399], [-0.515, -0.777, 14.215], [-0.595, -7.803, 13.599], [-4.991, -2.77, 14.101], [-4.942, -9.706, 13.708], [-7.126, -1.533, 14.123], [-7.223, -8.512, 13.648], [-2.842, -1.975, 13.722], [-2.667, -9.018, 14.021], [-0.511, -3.094, 13.921], [-0.344, -10.013, 14.096], [-4.862, -0.491, 13.626], [-4.769, -7.552, 14.262], [-6.953, -4.127, 14.241], [-6.804, -10.83, 14.267], [-2.389, -6.443, 14.169], [-2.53, -13.633, 14.344], [-4.647, -5.099, 14.287], [-4.494, -11.923, 14.273], [-0.123, -5.597, 14.246], [0.079, -12.503, 14.35], [-2.502, -4.16, 14.187], [-2.187, -11.377, 14.449], [-6.839, -6.441, 14.338], [-6.538, -13.156, 14.318], [-14.21, -6.231, 16.488], [-11.812, -7.144, 16.411], [-9.284, -7.798, 16.14], [-6.775, -8.586, 16.22], [-13.221, -9.455, 16.257], [-10.732, -10.053, 16.491], [-8.319, -10.901, 16.422], [-5.878, -11.736, 16.502], [-12.285, -12.47, 16.528], [-9.866, -13.24, 16.508], [-7.438, -14.042, 16.43], [-13.788, -14.781, 16.162], [-11.242, -15.579, 16.285], [-8.796, -16.341, 16.339], [-6.326, -17.022, 16.437], [-12.731, -17.831, 16.414], [-10.256, -4.716, 16.376], [-7.774, -5.415, 16.494], [-5.827, -4.67, 18.688], [-12.242, -5.462, 18.636], [-9.796, -6.252, 18.605], [-7.347, -7.051, 18.606], [-13.756, -7.822, 18.624], [-11.27, -8.559, 18.602], [-8.78, -9.331, 18.609], [-6.342, -10.123, 18.611], [-12.756, -10.906, 18.668], [-10.295, -11.678, 18.681], [-7.847, -12.452, 18.686], [-14.263, -13.275, 18.636], [-11.806, -14.065, 18.636], [-9.328, -14.817, 18.642], [-6.835, -15.571, 18.636], [-13.225, -16.33, 18.608], [-10.77, -17.133, 18.633], [-8.312, -17.901, 18.635], [-14.234, -6.245, 20.89], [-11.77, -7.023, 20.89], [-9.307, -7.8, 20.89], [-6.843, -8.578, 20.89], [-13.248, -9.355, 20.89], [-10.785, -10.132, 20.89], [-8.321, -10.91, 20.89], [-5.858, -11.687, 20.89], [-12.263, -12.465, 20.89], [-9.8, -13.242, 20.89], [-7.336, -14.02, 20.89], [-13.741, -14.797, 20.89], [-11.278, -15.574, 20.89], [-8.814, -16.352, 20.89], [-6.351, -17.129, 20.89], [-12.756, -17.906, 20.89], [-10.292, -4.691, 20.89], [-7.829, -5.468, 20.89], [-5.858, -4.691, 23.113], [-12.263, -5.468, 23.113], [-9.799, -6.245, 23.113], [-7.336, -7.023, 23.113], [-13.741, -7.8, 23.113], [-11.278, -8.578, 23.113], [-8.814, -9.355, 23.113], [-6.35, -10.132, 23.113], [-12.756, -10.91, 23.113], [-10.292, -11.687, 23.113], [-7.829, -12.465, 23.113], [-14.234, -13.242, 23.113], [-11.77, -14.02, 23.113], [-9.307, -14.797, 23.113], [-6.843, -15.574, 23.113], [-13.248, -16.352, 23.113], [-10.785, -17.129, 23.113], [-8.321, -17.906, 23.113]]}, "structure_relaxed_by_DFT": {"cell_angstrom": [[-8.869, 0.0, 0.0], [0.0, -13.993, 0.0], [0.0, 0.0, 28.613]], "elements": ["Si", "Si", "Si", "Si", "Ni", "Ni", "Ni", "Ni", "Ni", "Ni", "Ni", "Ni", "Ni", "Ni", "Ni", "Ni", "Ni", "Ni", "Ni", "Ni", "Si", "Si", "Si", "Si", "Si", "Si", "Si", "Si", "Ni", "Ni", "Ni", "Ni", "Ni", "Ni", "Ni", "Ni", "Ni", "Ni", "Ni", "Ni", "Ni", "Ni", "Ni", "Ni", "Si", "Si", "Si", "Si", "Si", "Si", "Si", "Si", "Ni", "Ni", "Ni", "Ni", "Ni", "Ni", "Ni", "Ni", "Ni", "Ni", "Ni", "Ni", "Ni", "Ni", "Ni", "Ni", "Si", "Si", "Si", "Si", "Si", "Si", "Si", "Si", "Ni", "Ni", "Ni", "Ni", "Ni", "Ni", "Ni", "Ni", "Ni", "Ni", "Ni", "Ni", "Ni", "Ni", "Ni", "Ni", "Si", "Si", "Si", "Si", "Si", "Si", "Si", "Si", "Ni", "Ni", "Ni", "Ni", "Ni", "Ni", "Ni", "Ni", "Ni", "Ni", "Ni", "Ni", "Ni", "Ni", "Ni", "Ni", "Si", "Si", "Si", "Si", "Mo", "Mo", "Mo", "Mo", "Mo", "Mo", "Mo", "Mo", "Mo", "Mo", "Mo", "Mo", "Mo", "Mo", "Mo", "Mo", "Mo", "Mo", "Mo", "Mo", "Mo", "Mo", "Mo", "Mo", "Mo", "Mo", "Mo", "Mo", "Mo", "Mo", "Mo", "Mo", "Mo", "Mo", "Mo", "Mo", "Mo", "Mo", "Mo", "Mo", "Mo", "Mo", "Mo", "Mo", "Mo", "Mo", "Mo", "Mo", "Mo", "Mo", "Mo", "Mo", "Mo", "Mo", "Mo", "Mo", "Mo", "Mo", "Mo", "Mo", "Mo", "Mo", "Mo", "Mo", "Mo", "Mo", "Mo", "Mo", "Mo", "Mo", "Mo", "Mo"], "positions_angstrom": [[-1.596, -2.66, 5.5], [-1.596, -9.656, 5.5], [-6.028, -0.834, 5.505], [-6.028, -7.83, 5.505], [-3.772, -1.402, 5.677], [-3.772, -8.399, 5.677], [-8.207, -2.094, 5.678], [-8.207, -9.091, 5.678], [-5.788, -3.06, 5.796], [-5.788, -10.057, 5.796], [-1.353, -0.432, 5.795], [-1.353, -7.429, 5.795], [-3.391, -3.896, 6.119], [-3.391, -10.893, 6.119], [-7.825, -6.596, 6.119], [-7.825, -13.593, 6.119], [-5.504, -5.605, 6.186], [-5.504, -12.601, 6.186], [-1.068, -4.884, 6.185], [-1.068, -11.881, 6.185], [-3.207, -6.155, 6.126], [-3.207, -13.152, 6.126], [-7.64, -4.338, 6.125], [-7.64, -11.335, 6.125], [-4.586, -2.676, 7.607], [-4.586, -9.673, 7.607], [-0.152, -0.822, 7.606], [-0.152, -7.818, 7.606], [-2.364, -2.039, 7.647], [-2.364, -9.035, 7.647], [-6.799, -1.458, 7.648], [-6.799, -8.455, 7.648], [-0.03, -3.11, 7.784], [-0.03, -10.106, 7.784], [-4.464, -0.388, 7.783], [-4.464, -7.385, 7.783], [-6.468, -3.942, 8.124], [-6.468, -10.939, 8.124], [-2.033, -6.552, 8.124], [-2.033, -13.548, 8.124], [-8.604, -5.551, 8.273], [-8.604, -12.548, 8.273], [-4.169, -4.944, 8.274], [-4.169, -11.94, 8.274], [-6.369, -6.212, 8.234], [-6.369, -13.209, 8.234], [-1.935, -4.281, 8.233], [-1.935, -11.278, 8.233], [-7.666, -2.701, 9.642], [-7.666, -9.698, 9.642], [-3.232, -0.797, 9.642], [-3.232, -7.794, 9.642], [-5.446, -2.051, 9.647], [-5.446, -9.048, 9.647], [-1.012, -1.447, 9.647], [-1.012, -8.444, 9.647], [-3.131, -3.079, 9.795], [-3.131, -10.076, 9.795], [-7.565, -0.419, 9.795], [-7.565, -7.416, 9.795], [-0.686, -3.902, 10.14], [-0.694, -10.928, 10.155], [-5.124, -6.574, 10.146], [-5.113, -13.582, 10.133], [-2.845, -5.546, 10.31], [-2.753, -12.566, 10.293], [-7.236, -4.929, 10.279], [-7.244, -11.934, 10.307], [-0.614, -6.187, 10.264], [-0.53, -13.205, 10.391], [-5.021, -4.278, 10.34], [-5.006, -11.301, 10.286], [-6.294, -0.822, 11.74], [-6.333, -7.825, 11.635], [-1.875, -2.681, 11.7], [-1.902, -9.663, 11.715], [-4.014, -1.457, 11.601], [-4.104, -8.426, 11.75], [-8.467, -2.057, 11.721], [-8.562, -9.116, 11.69], [-6.157, -3.054, 11.982], [-6.201, -10.085, 11.805], [-1.649, -0.445, 11.99], [-1.845, -7.384, 11.784], [-3.798, -3.871, 12.237], [-3.728, -10.896, 12.118], [-8.22, -6.606, 12.098], [-8.136, -13.639, 12.258], [-1.457, -4.918, 12.267], [-1.402, -11.901, 12.366], [-5.945, -5.586, 12.285], [-5.82, -12.544, 12.26], [-3.738, -6.213, 12.394], [-3.549, -13.167, 12.341], [-8.114, -4.29, 12.315], [-8.04, -11.305, 12.405], [-0.519, -0.79, 14.175], [-0.587, -7.83, 13.596], [-5.007, -2.757, 14.076], [-4.952, -9.667, 13.676], [-7.128, -1.506, 14.08], [-7.194, -8.495, 13.639], [-2.825, -1.971, 13.721], [-2.677, -9.078, 13.966], [-0.496, -3.09, 13.885], [-0.32, -10.014, 14.095], [-4.837, -0.484, 13.633], [-4.741, -7.538, 14.256], [-6.939, -4.123, 14.216], [-6.788, -10.824, 14.262], [-2.338, -6.445, 14.166], [-2.522, -13.639, 14.343], [-4.629, -5.078, 14.287], [-4.441, -11.853, 14.264], [-0.106, -5.601, 14.232], [0.148, -12.538, 14.321], [-2.481, -4.149, 14.204], [-2.081, -11.432, 14.491], [-6.798, -6.424, 14.331], [-6.462, -13.14, 14.347], [-14.208, -6.25, 16.471], [-11.793, -7.131, 16.397], [-9.274, -7.769, 16.144], [-6.784, -8.61, 16.227], [-13.231, -9.462, 16.248], [-10.749, -10.023, 16.471], [-8.331, -10.912, 16.387], [-5.87, -11.705, 16.47], [-12.288, -12.491, 16.499], [-9.845, -13.23, 16.476], [-7.425, -14.072, 16.407], [-13.761, -14.796, 16.18], [-11.239, -15.57, 16.268], [-8.788, -16.363, 16.32], [-6.328, -17.046, 16.412], [-12.722, -17.847, 16.405], [-10.251, -4.728, 16.361], [-7.773, -5.397, 16.451], [-5.834, -4.679, 18.663], [-12.238, -5.461, 18.62], [-9.778, -6.254, 18.59], [-7.337, -7.06, 18.582], [-13.736, -7.824, 18.616], [-11.26, -8.558, 18.606], [-8.789, -9.362, 18.599], [-6.347, -10.124, 18.596], [-12.755, -10.904, 18.639], [-10.296, -11.698, 18.661], [-7.826, -12.471, 18.651], [-14.246, -13.282, 18.62], [-11.792, -14.063, 18.612], [-9.318, -14.808, 18.622], [-6.837, -15.582, 18.621], [-13.23, -16.335, 18.6], [-10.772, -17.125, 18.613], [-8.318, -17.896, 18.628], [-14.231, -6.249, 20.865], [-11.767, -7.027, 20.865], [-9.304, -7.804, 20.865], [-6.84, -8.582, 20.865], [-13.245, -9.359, 20.865], [-10.782, -10.136, 20.865], [-8.318, -10.914, 20.865], [-5.855, -11.691, 20.865], [-12.26, -12.469, 20.865], [-9.796, -13.246, 20.865], [-7.333, -14.024, 20.865], [-13.738, -14.801, 20.865], [-11.274, -15.578, 20.865], [-8.811, -16.356, 20.865], [-6.348, -17.133, 20.865], [-12.753, -17.91, 20.865], [-10.289, -4.695, 20.865], [-7.826, -5.472, 20.865], [-5.855, -4.695, 23.088], [-12.26, -5.472, 23.088], [-9.796, -6.249, 23.088], [-7.333, -7.027, 23.088], [-13.738, -7.804, 23.088], [-11.274, -8.582, 23.088], [-8.811, -9.359, 23.088], [-6.348, -10.136, 23.088], [-12.753, -10.914, 23.088], [-10.289, -11.691, 23.088], [-7.826, -12.469, 23.088], [-14.231, -13.246, 23.088], [-11.767, -14.024, 23.088], [-9.304, -14.801, 23.088], [-6.84, -15.578, 23.088], [-13.245, -16.356, 23.088], [-10.782, -17.133, 23.088], [-8.318, -17.91, 23.088]]}, "notes_on_the_results": {"warnings": ["The ceramic itself would cleave for less than the work of adhesion, at 4.37 J/m²."]}, "run_times": ["search of a film's placings with PET-MAD (192 atoms): 132 s on 16 vCPUs (AMD EPYC).", "r²SCAN+rVV10 relaxation of a slab, 5 runs (72 to 192 atoms): 78 to 1,090 s each on 16 vCPUs (AMD EPYC, Intel Xeon)."]}